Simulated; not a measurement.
{"formula": "BaCrF4", "space_group": "C2/m", "property": "magnetic ordering temperature, exchange couplings and magnons", "method": {"name": "r²SCAN+U (U = 1 eV on Cr) fit to collinear orders' energies, with a classical Monte Carlo", "program": "The DFT code and UppASD 6.0.2", "known_error": "On oxides and fluorides with a U it was mostly too low, and came within a quarter of the measured ordering temperature for 7 of 9 in our first test but only 1 of 11 in a second, where it gave 0.1 to 2 times the measured one, and it was far too high for a ferromagnetic iodide."}, "notes": ["These values belong to the calculated collinear order, which may well not be the real one, and another order would have others.", "The couplings are from the energies of collinear orders, with the relaxed crystal held. 20 runs were made, in cells of up to 24 atoms. The k-meshes have 24 to 50 points.", "The Curie–Weiss temperature is much rougher than an ordering temperature, and can have the wrong sign where couplings compete.", "A coupling's neighbours are the number of such pairs that an atom of its first site has, on average.", "With the same couplings, quantum spins S would have mean-field and Curie–Weiss temperatures (S + 1)/S times as large as these classical ones.", "With a U the couplings and magnons may still be too strong. Classical spins order too low, which can hide that in the temperature.", "The remaining notes are on the crystal's structure and ground state.", "In our tests on five chlorides and bromides, the gap in r²SCAN with a U was up to 1.5 eV too narrow. We have tested no fluoride, whose gap may be several eV too narrow.", "r²SCAN+U can choose the wrong magnetic order, or give one to a crystal that really has none."], "caution": "The crystal's structure or ground state is in some doubt; see the notes after the results.", "values": {"curie_temperature_K": 4.0, "mean_field_temperature_K": 7.5, "curie_weiss_temperature_K": 7.5, "model_keeps_the_order": true, "magnon_bandwidth_meV": 1.9, "spin_wave_stiffness_meV_Å2": 1.6, "exchange_stiffness_pJ_per_m": 0.02, "mean_spins_with_what_they_induce_μB": {"Cr": 4.0}, "chief_couplings": [{"pair": "Cr–Cr", "distance_Å": 4.41, "neighbours": 4, "J_meV": 0.48}, {"pair": "Cr–Cr", "distance_Å": 6.13, "neighbours": 2, "J_meV": -0.01}, {"pair": "Cr–Cr", "distance_Å": 6.34, "neighbours": 2, "J_meV": 0.01}, {"pair": "Cr–Cr", "distance_Å": 6.52, "neighbours": 4, "J_meV": 0.01}]}, "structure": {"cell": {"a": 6.344, "b": 6.127, "c": 5.572, "beta": 103.03}, "sites": [["Ba", "2a", 0, 0, 0], ["Cr", "2d", 0, 0.5, 0.5], ["F", "8j", 0.158, 0.2813, 0.7278]], "relaxed_in": "r²SCAN+U (U = 1 eV on Cr)", "starting_structure": "a calculated one from the Alexandria database"}, "ground_state": {"method": "r²SCAN+U", "program": "dft", "energy_above_hull_meV_per_atom": 75, "magnetic_order": "ferromagnetic", "kind_of_order_is_decided_in_this_method": false}, "notes_on_the_results": {"notes": ["They are fitted to E = −Σ J e·e over pairs of unit vectors, so a positive J favours parallel spins. There are 7 couplings, out to 7.6 Å, which take in those of longer bonds. Of the couplings, 3 are too small to tell from none, and taken as none. The fit misses the energies by 0.01 meV per spin, where those energies span 1.9 meV per spin.", "All of one atom's couplings add up to: Cr +1.93 meV.", "In the model this order is stable against every small turn, so no spiral, canting or other order lies lower.", "The magnons are from linear spin-wave theory without anisotropy. Their stiffness is the geometric mean of three principal values that run from 0.19 to 5.0 meV Å².", "The remaining notes are on the crystal's structure and ground state.", "Another structure of this formula, one built by analogy with a form of SrCrF₄, in space group I4/mcm, lies 25 meV per atom below the crystal.", "The lowest calculated mixture of competing phases rests on the fitted energy of Cr, with which that metal's compounds are usually off by 0.1 eV for each of its atoms, and seldom by over 0.3. Alloys and other metal-rich compounds of Cr are left out in r²SCAN+U, and one of them might lower the mixture.", "The magnetic order is undecided, since the lowest states are too close to rank with confidence.", "The gap depends on the order: in r²SCAN+U and on the same k-points, another state, with opposed spins and no net moment, has a gap that is 0.21 eV wider."]}, "run_times": {"this_property": ["r²SCAN+U single point, 20 runs (spin-polarised): from 10 s (12 atoms, 40 k-points) to 32 s (24 atoms, 24 k-points) on 4 vCPUs (Intel Xeon), summing to 7.3 min.", "UppASD, classical Heisenberg Monte Carlo temperature scan with the model's ground state and spin waves (1 spin and 6 couplings per cell, supercells of some thousands of spins): 13 s on 16 vCPUs (Intel Xeon).", "Together these used 33 vCPU-minutes."]}}